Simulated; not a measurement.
{"subject": "A step of wet etching: the Si–O bond of Si(OH)F₂–OSiH₃, attacked in water by HF with HCl, with 3 further water molecules", "context": "The cluster is a free molecule that stands for one site of SiO₂, with no lattice to hold it. The etchant is met in HF–HCl cleans. Clusters and etchants are crossed systematically, so this needn't be a workable etch, and one step's rate isn't a film's etch rate.", "cluster_smiles": "O[Si:1](F)(F)[O:2][SiH3]", "etchant_smiles": "[FH:3].Cl", "numbered_atoms": "1 is the centre, 2 leaves it, and 3 or an atom like it attacks. Protons on N, O, S and halogens are free to move, so the names are of the starting forms.", "total_charge": 0, "method": {"search": "A learned potential (OrbMol-v2), with a correction for the solvent that we fitted to DFT, searched at random for the complexes, intermediates and saddles, with protons passing directly or by way of the other molecules. It kept only paths on which the named etchant breaks the named bond, though a water may bind the centre too, and which leave the cluster's other bonds whole. So an attack by another of the molecules, on another bond or on a capping group may be faster. Most of that search ran on a quicker network that we taught to copy the potential, which then refined the lowest. All structures are closed shells, so no path by way of radicals, or of the solid's own electrons and holes, was searched.", "structures_and_vibrations": "B3LYP-D4 in PySCF, in a C-PCM continuum of water with SMD's radii (but at least 2 Å for metals), then converged the lowest candidates, followed each saddle downhill to both its ends by relaxations in short steps, and gave the vibrations, by differences of its forces. Its basis is def2-SVP on H to F, and def2-TZVP on heavier atoms without the main groups' f functions, with diffuse functions on N, chalcogens and halogens. Every structure, vibration and energy here is from DFT or beyond. ", "energies": "Final energies are single points by PySCF, in the def2-TZVPD basis with density fitting, in SMD's continuum of water at 25 °C, with SMD18's radii for Br and I and at least 2 Å for each metal. Elements past Kr have def2's scalar-relativistic core potentials, and there is no other relativity, no spin–orbit coupling and no counterpoise correction. The second continuum is C-PCM, with 1.2 times the van der Waals radii (1.32 Å for H, and at least 2.4 Å for metals) and no surface tensions. The values in a vacuum are on the same structures. There most ions with two or more negative charges don't bind their last electrons, which only the basis holds in. CCSD(T) is a composite estimate of its basis limit in a vacuum, with ωB97M-V's solvation energy added: Hartree–Fock in quadruple zeta, MP2's correlation extrapolated from triple and quadruple zeta (both by PySCF), and Psi4's DLPNO-CCSD(T) less its local MP2 in triple zeta, with its normal cut-offs, but for a tight one on pairs and looser ones on triples. The bases are jun-cc-pV(n+d)Z for H, B to F and Al to Cl, cc-pwCVnZ for the d block, and aug-cc-pwCVnZ less its highest diffuse shell for the heavier p block, with core potentials from Cu on. The d block's outer cores and the heavier p block's d shells are correlated, and other cores are frozen. On 14 small reactions of ours, the local approximation was 0.014 eV (0.6% of their mean size) from canonical CCSD(T) on average, and at most 0.04 eV (3%), and bound every complex a little too weakly.", "charges_and_bond_orders": "Charges, Wiberg's bond orders (both in intrinsic atomic orbitals) and frontier levels are ωB97M-V's in SMD. Atoms are numbered by their lines in that point's own structure, and angles are in degrees.", "free_energies": "A free energy adds to each method's energy the zero-point and thermal terms of a rigid rotor and harmonic oscillator, with Grimme's free-rotor entropy for soft modes, at 1 mol/L. Each state is the lowest arrangement that was found for it, with no symmetry number or entropy of conformers, so values are for one bond. Changes of conformer and of hydrogen bonds, the moves of protons away from an intermediate's centre or within the reactants' and products' complexes, and a metal's uptake of water are all taken to be fast.", "barriers_and_rates": "The barrier is the largest rise in free energy along the path, from the separate reactants, their complex, or any intermediate that is reached before that rise's top. B3LYP-D4, with estimated thermal terms, judges which minima off the path are so reached. But where such a minimum seemed deep enough to raise the barrier, and its way in lay within about 30 kJ/mol of that top, ωB97M-V at 25 °C settles it for all methods. Every method's barrier is along the path that is lowest by ωB97M-V, which needn't be its own lowest. Rates are Eyring's, with no tunnelling or recrossing. The continuum is that of pure water at 25 °C at every temperature, which is a rough stand-in for a hot or concentrated bath, and its own entropy is counted in the energy. Bringing molecules together costs a gas's entropy here, so a barrier from the separate reactants probably grows too fast with temperature, by roughly 15 kJ/mol in 100 K, and these rates give no reliable activation energy."}, "known_errors": "These calculations missed their check against measurements, in every method. On 31 measured rates of molecules in water, ωB97M-V's barriers are 13 kJ/mol (17%) off on average, which is over a hundredfold in rate. It orders 49 of 53 clearly different pairs of molecules' rates rightly, but its differences are about as far off as the measured ones are large. Against 19 etch rates of Si, Ge and their compounds, each taken as one site's barrier, it's 27 kJ/mol (30%) off, and orders only 16 of 21 clear pairs rightly, so it doesn't predict selectivities. Its 22 activation energies are 30 kJ/mol (51%) too low on average. No molecule tested an oxidation, fluoride's attack on Si, or any bond of Si or Ge but Si–O, and nothing tested HfO₂, ZrO₂, a low-k film or any III–V compound but AlN. For Si–O bonds, ωB97M-V's barriers are 13 kJ/mol (19%) too high on average for four methylsiloxanes with H₃O⁺ and OH⁻, but 30 (30%) too low against six etch rates of silica. In our own tests, three new searches in place of the one, with an earlier and less thorough way of following them up, moved 102 barriers by 4 kJ/mol (6%) on average, 13 of them by over 10, and by at most 26. Converging and vibrating the structures again in a triple-zeta basis on every atom moved 21 smaller cases' barriers by 1.2 kJ/mol (1.4%) on average, and by at most 4. The forces leave out the grid's response. Adding it, on a finer grid, moved 34 structures' free energies by 0.3 kJ/mol on average (0.4% of a typical barrier), and by at most 3.", "separate_reactants": {"about": "The zero of every level is the cluster alone at 1 mol/L, and the etchant together with its waters at 1 mol/L, each in the continuum. That leaves out the coming together of Cl⁻, H₃O⁺ and HF from a dilute bath, whose free energy is +45 kJ/mol by ωB97M-V at 1 mol/L, from three waters round each.", "cluster": {"centre": "Si2", "centre's_charge": 2.09, "centre's_neighbours": [{"atoms": "Si2–O5", "group": "O(Si), which leaves", "length_ang": 1.585, "bond_order": 0.78, "charge": -1.02, "hydrogen_bonds_accepted": 0}, {"atoms": "Si2–O1", "group": "OH", "length_ang": 1.609, "bond_order": 0.79, "charge": -0.91, "hydrogen_bonds_accepted": 0, "angle_from_the_leaving_atom": 111}, {"atoms": "Si2–F3", "group": "F", "length_ang": 1.598, "bond_order": 0.64, "charge": -0.58, "hydrogen_bonds_accepted": 0, "angle_from_the_leaving_atom": 110}, {"atoms": "Si2–F4", "group": "F", "length_ang": 1.598, "bond_order": 0.64, "charge": -0.58, "hydrogen_bonds_accepted": 0, "angle_from_the_leaving_atom": 110}], "highest_filled_eV": -11.554, "lowest_empty_eV": 0.622, "imaginary_modes_counted_as_real_per_cm": ["61i"]}, "etchant_with_its_waters": {"molecules": "Cl⁻ + HF + H₃O⁺ + 2 H₂O", "highest_filled_eV": -9.801, "imaginary_modes_counted_as_real_per_cm": ["38i"]}}, "mechanism": "associative: the centre takes a new group, and the bond breaks afterwards", "lowest_path_found": [{"point": "the reactants' complex", "molecules": "Si₂H₄O₂F₂ + HF + Cl⁻ + H₃O⁺ + 2 H₂O", "free_energy_at_25_C_kJ_per_mol": {"ωB97M-V": 21.1, "PBE0-D3(BJ)": 20.5, "r²SCAN-D4": 19.0, "LC-ωPBE-D3(BJ)": 24.2, "CCSD(T)": 21.0, "ωB97M-V in C-PCM": 23.6}, "energy_without_thermal_terms_by_ωB97M-V_kJ_per_mol": -43.9, "centre": "Si2", "centre's_charge": 2.07, "centre's_neighbours": [{"atoms": "Si2–O5", "group": "O(Si), which leaves", "length_ang": 1.587, "bond_order": 0.79, "charge": -1.02, "hydrogen_bonds_accepted": 0}, {"atoms": "Si2–O1", "group": "OH", "length_ang": 1.615, "bond_order": 0.77, "charge": -0.89, "hydrogen_bonds_accepted": 1, "angle_from_the_leaving_atom": 115}, {"atoms": "Si2–F3", "group": "F", "length_ang": 1.596, "bond_order": 0.65, "charge": -0.57, "hydrogen_bonds_accepted": 0, "angle_from_the_leaving_atom": 109}, {"atoms": "Si2–F4", "group": "F", "length_ang": 1.597, "bond_order": 0.64, "charge": -0.57, "hydrogen_bonds_accepted": 0, "angle_from_the_leaving_atom": 111}]}, {"point": "saddle 1", "what": "Between the two ends of its descents, Si2–F7 forms and H23 moves from F7 to O11.", "unstable_mode_per_cm": "193i", "that_mode_mostly_changes": ["Si2–F7", "F7–H23"], "free_energy_at_25_C_kJ_per_mol": {"ωB97M-V": 45.3, "PBE0-D3(BJ)": 51.3, "r²SCAN-D4": 42.3, "LC-ωPBE-D3(BJ)": 52.7, "CCSD(T)": 50.3, "ωB97M-V in C-PCM": 53.2}, "energy_without_thermal_terms_by_ωB97M-V_kJ_per_mol": -25.3, "centre": "Si2", "centre's_charge": 2.04, "centre's_neighbours": [{"atoms": "Si2–O5", "group": "O(Si), which leaves", "length_ang": 1.602, "bond_order": 0.77, "charge": -1.01, "hydrogen_bonds_accepted": 0}, {"atoms": "Si2–O1", "group": "OH", "length_ang": 1.641, "bond_order": 0.72, "charge": -0.86, "hydrogen_bonds_accepted": 1, "angle_from_the_leaving_atom": 120}, {"atoms": "Si2–F3", "group": "F", "length_ang": 1.625, "bond_order": 0.6, "charge": -0.6, "hydrogen_bonds_accepted": 0, "angle_from_the_leaving_atom": 102}, {"atoms": "Si2–F4", "group": "F", "length_ang": 1.6, "bond_order": 0.64, "charge": -0.57, "hydrogen_bonds_accepted": 0, "angle_from_the_leaving_atom": 116}, {"atoms": "Si2–F7", "group": "F", "length_ang": 2.308, "bond_order": 0.17, "charge": -0.58, "hydrogen_bonds_accepted": 2, "angle_from_the_leaving_atom": 81}], "other_changing_bonds": [{"atoms": "F7–H23", "length_ang": 1.254, "bond_order": 0.31}, {"atoms": "O11–H23", "length_ang": 1.115, "bond_order": 0.51}]}, {"point": "intermediate 1", "what": "an adduct", "molecules": "Si₂H₄O₂F₃⁻ + Cl⁻ + 2 H₃O⁺ + H₂O", "free_energy_at_25_C_kJ_per_mol": {"ωB97M-V": 24.6, "PBE0-D3(BJ)": 30.6, "r²SCAN-D4": 23.8, "LC-ωPBE-D3(BJ)": 31.7, "CCSD(T)": 27.2, "ωB97M-V in C-PCM": 40.2}, "energy_without_thermal_terms_by_ωB97M-V_kJ_per_mol": -60.1, "centre": "Si2", "centre's_charge": 2.01, "centre's_neighbours": [{"atoms": "Si2–O5", "group": "O(Si), which leaves", "length_ang": 1.681, "bond_order": 0.64, "charge": -0.99, "hydrogen_bonds_accepted": 1}, {"atoms": "Si2–O1", "group": "OH", "length_ang": 1.683, "bond_order": 0.67, "charge": -0.85, "hydrogen_bonds_accepted": 1, "angle_from_the_leaving_atom": 120}, {"atoms": "Si2–F3", "group": "F", "length_ang": 1.634, "bond_order": 0.61, "charge": -0.59, "hydrogen_bonds_accepted": 0, "angle_from_the_leaving_atom": 118}, {"atoms": "Si2–F4", "group": "F", "length_ang": 1.702, "bond_order": 0.51, "charge": -0.63, "hydrogen_bonds_accepted": 0, "angle_from_the_leaving_atom": 91}, {"atoms": "Si2–F7", "group": "F", "length_ang": 1.694, "bond_order": 0.5, "charge": -0.62, "hydrogen_bonds_accepted": 1, "angle_from_the_leaving_atom": 91}]}, {"point": "saddle 2", "what": "Between the two ends of its descents, Si2–O5 breaks and H16 moves from O9 to O5.", "unstable_mode_per_cm": "64i", "that_mode_mostly_changes": ["Si2–O5"], "free_energy_at_25_C_kJ_per_mol": {"ωB97M-V": 39.1, "PBE0-D3(BJ)": 46.6, "r²SCAN-D4": 41.5, "LC-ωPBE-D3(BJ)": 51.1, "CCSD(T)": 36.2, "ωB97M-V in C-PCM": 44.0}, "energy_without_thermal_terms_by_ωB97M-V_kJ_per_mol": -24.8, "centre": "Si2", "centre's_charge": 2.12, "centre's_neighbours": [{"atoms": "Si2–O5", "group": "OH(Si), which leaves", "length_ang": 2.69, "bond_order": 0.08, "charge": -0.91, "hydrogen_bonds_accepted": 0}, {"atoms": "Si2–O1", "group": "OH", "length_ang": 1.614, "bond_order": 0.78, "charge": -0.88, "hydrogen_bonds_accepted": 1, "angle_from_the_leaving_atom": 71}, {"atoms": "Si2–F3", "group": "F", "length_ang": 1.591, "bond_order": 0.65, "charge": -0.57, "hydrogen_bonds_accepted": 0, "angle_from_the_leaving_atom": 176}, {"atoms": "Si2–F4", "group": "F", "length_ang": 1.585, "bond_order": 0.66, "charge": -0.56, "hydrogen_bonds_accepted": 0, "angle_from_the_leaving_atom": 78}, {"atoms": "Si2–F7", "group": "F", "length_ang": 1.585, "bond_order": 0.66, "charge": -0.56, "hydrogen_bonds_accepted": 0, "angle_from_the_leaving_atom": 77}], "other_imaginary_modes_counted_as_real_per_cm": ["20i", "8i"]}, {"point": "the products' complex", "molecules": "SiHOF₃ + SiH₄O + Cl⁻ + H₃O⁺ + 2 H₂O", "free_energy_at_25_C_kJ_per_mol": {"ωB97M-V": 16.4, "PBE0-D3(BJ)": 19.1, "r²SCAN-D4": 14.9, "LC-ωPBE-D3(BJ)": 25.0, "CCSD(T)": 12.3, "ωB97M-V in C-PCM": 17.5}, "energy_without_thermal_terms_by_ωB97M-V_kJ_per_mol": -48.0, "centre": "Si2", "centre's_charge": 2.12, "centre's_neighbours": [{"atoms": "Si2–O5", "group": "OH(Si), which leaves", "length_ang": 3.159, "bond_order": 0.03, "charge": -0.88, "hydrogen_bonds_accepted": 1}, {"atoms": "Si2–O1", "group": "OH", "length_ang": 1.592, "bond_order": 0.83, "charge": -0.9, "hydrogen_bonds_accepted": 1}, {"atoms": "Si2–F3", "group": "F", "length_ang": 1.585, "bond_order": 0.66, "charge": -0.57, "hydrogen_bonds_accepted": 0}, {"atoms": "Si2–F4", "group": "F", "length_ang": 1.586, "bond_order": 0.66, "charge": -0.56, "hydrogen_bonds_accepted": 0}, {"atoms": "Si2–F7", "group": "F", "length_ang": 1.589, "bond_order": 0.66, "charge": -0.57, "hydrogen_bonds_accepted": 0}]}], "barrier": {"at_25_C_kJ_per_mol": {"ωB97M-V": 45.3, "PBE0-D3(BJ)": 51.3, "r²SCAN-D4": 42.3, "LC-ωPBE-D3(BJ)": 52.7, "CCSD(T)": 50.3, "ωB97M-V in C-PCM": 53.2}, "range_over_the_methods_kJ_per_mol": 10.9, "that_range_as_percent_of_ωB97M-V's_barrier": 24, "by_ωB97M-V_it_runs": "from the separate reactants to saddle 1", "its_parts_by_ωB97M-V_kJ_per_mol": {"energy_in_a_vacuum": -52.4, "the_continuum": 27.1, "zero_point_energy": 14.7, "thermal_enthalpy": -1.5, "minus_T_times_entropy": 57.4}, "the_same_rise_by_the_structures'_B3LYP-D4_kJ_per_mol": 48.6}, "rates": [{"celsius": 25, "barrier_by_ωB97M-V_kJ_per_mol": 45.3, "log10_of_the_rate_per_second_with_1_mol_per_L_of_etchant_with_its_parts_together": {"ωB97M-V": 4.9, "PBE0-D3(BJ)": 3.8, "r²SCAN-D4": 5.4, "LC-ωPBE-D3(BJ)": 3.6, "CCSD(T)": 4.0, "ωB97M-V in C-PCM": 3.5}}, {"celsius": 80, "barrier_by_ωB97M-V_kJ_per_mol": 55.9, "log10_of_the_rate_per_second_with_1_mol_per_L_of_etchant_with_its_parts_together": {"ωB97M-V": 4.6, "PBE0-D3(BJ)": 3.7, "r²SCAN-D4": 5.0, "LC-ωPBE-D3(BJ)": 3.5, "CCSD(T)": 3.9, "ωB97M-V in C-PCM": 3.4}}], "net_reaction": {"about": "That bond's reaction with the neutral reagent, between separate molecules in the continuum with no explicit water, each at 1 mol/L but for water, which is pure. Against eight measured equilibria, ωB97M-V's net reactions are 28 kJ/mol (109%) too favourable for the four in which HF replaces a borate's OH, and 6 (47%) off on average for the rest. Against the NBS tables (Wagman et al., J. Phys. Chem. Ref. Data 11, Suppl. 2, 1982), ωB97M-V in SMD hydrates a lone HF 14 kJ/mol (43%) too weakly, and a water 4 kJ/mol (16%) too strongly, which by itself makes the side with HF too high.", "smiles": "F + O[Si](F)(F)O[SiH3] >> O[SiH3] + O[Si](F)(F)F", "free_energy_at_25_C_kJ_per_mol": {"ωB97M-V": -18.7, "PBE0-D3(BJ)": -17.5, "r²SCAN-D4": -22.7, "LC-ωPBE-D3(BJ)": -14.8, "CCSD(T)": -18.5, "ωB97M-V in C-PCM": -15.3}, "energy_without_thermal_terms_by_ωB97M-V_kJ_per_mol": -12.4}, "other_saddles_or_held_points": {"about": "These are the structures' own B3LYP-D4 energies, with no thermal terms, above the reactants' complex. None is on the paths above.", "list": [{"between": ["an adduct", "an adduct"], "is_a_saddle": true, "energy_kJ_per_mol": 24.3, "changing_bonds_ang": ["O–H 1.20", "O–H 1.21"]}, {"between": ["the products' complex", "an adduct"], "is_a_saddle": true, "energy_kJ_per_mol": 25.3, "changing_bonds_ang": ["Si–O 2.22"]}, {"between": ["the products' complex", "an adduct"], "is_a_saddle": true, "energy_kJ_per_mol": 40.7, "changing_bonds_ang": ["Si–O 2.86"]}, {"between": ["intermediate 1", "an adduct"], "is_a_saddle": true, "energy_kJ_per_mol": 43.2, "changing_bonds_ang": ["O–H 2.04"]}, {"between": ["intermediate 1", "an adduct"], "is_a_saddle": true, "energy_kJ_per_mol": 43.4, "changing_bonds_ang": ["O–H 1.33", "Si–O 2.93", "O–H 1.10"]}, {"between": ["an adduct", "an adduct"], "is_a_saddle": true, "energy_kJ_per_mol": 47.4, "changing_bonds_ang": ["Si–O 2.68", "O–H 1.02"]}, {"between": ["the products' complex", "an adduct"], "is_a_saddle": true, "energy_kJ_per_mol": 48.9, "changing_bonds_ang": ["O–H 1.43", "Si–O 2.67", "O–H 1.06"]}, {"between": ["intermediate 1", "an adduct"], "is_a_saddle": true, "energy_kJ_per_mol": 51.9, "changing_bonds_ang": ["O–H 2.16"]}, {"between": ["the reactants' complex", "an adduct"], "is_a_saddle": true, "energy_kJ_per_mol": 52.8, "changing_bonds_ang": ["Si–F 2.13", "F–H 1.15", "O–H 1.19"]}, {"between": ["an adduct", "an adduct"], "is_a_saddle": true, "energy_kJ_per_mol": 60.0, "changing_bonds_ang": ["O–H 2.47"]}]}, "starts_in_the_search": 10256, "series": ["Si–OSiH₃, with OH or F on the centre, in which what changes is the number of F groups on the centre", "Si(OH)F₂–OSiH₃ with each etchant"], "structures_ang": {"the separate cluster": ["O -1.799 0.250 1.042", "Si -0.204 0.268 1.256", "F 0.288 1.692 1.790", "F 0.234 -0.749 2.408", "O 0.548 -0.094 -0.092", "Si 0.784 -0.392 -1.704", "H -2.414 0.453 1.764", "H -0.520 -0.711 -2.328", "H 1.712 -1.537 -1.819", "H 1.371 0.819 -2.318"], "the reactants' complex": ["O -0.610 -1.328 0.644", "Si 0.287 -0.944 1.930", "F 0.089 -2.079 3.034", "F -0.333 0.367 2.602", "O 1.835 -0.760 1.637", "Si 3.229 0.058 1.264", "F -1.466 2.342 -0.098", "Cl 0.591 -1.153 -2.096", "O -2.719 0.080 -0.199", "O 0.740 1.499 -0.490", "O -2.440 -0.561 -2.604", "H -0.185 -1.364 -0.268", "H 3.098 1.468 1.689", "H 3.466 -0.036 -0.191", "H 4.326 -0.601 2.005", "H 0.718 0.725 -1.111", "H -1.483 -0.812 -2.600", "H -2.032 -0.501 0.240", "H -2.341 1.008 -0.140", "H -2.680 -0.191 -1.220", "H 1.329 2.155 -0.898", "H -2.922 -1.369 -2.845", "H -0.498 1.999 -0.285"], "saddle 1": ["O 1.659 0.929 -0.218", "Si 0.763 1.688 0.929", "F 1.762 2.912 1.311", "F 0.735 0.944 2.345", "O -0.570 2.476 0.521", "Si -2.191 2.344 0.186", "F -0.614 -0.109 0.479", "Cl 1.921 -3.560 -0.159", "O 1.426 -1.141 -1.820", "O -1.083 -1.003 -1.997", "O -0.022 -2.119 1.584", "H 2.519 1.341 -0.412", "H -2.697 3.731 0.091", "H -2.395 1.651 -1.104", "H -2.888 1.634 1.280", "H -1.139 -0.666 -1.072", "H 0.664 -2.618 1.025", "H 0.398 -1.163 -2.005", "H 1.545 -0.360 -1.192", "H 1.641 -1.978 -1.285", "H -1.541 -1.859 -1.995", "H 0.401 -1.909 2.436", "H -0.292 -1.165 1.074"], "intermediate 1": ["O 0.963 -1.642 0.868", "Si 1.702 -0.148 0.635", "F 2.929 0.368 1.582", "F 2.842 -0.849 -0.417", "O 1.149 0.873 -0.581", "Si 1.916 1.335 -1.998", "F 0.602 0.523 1.735", "Cl -2.278 -1.428 -1.988", "O -1.478 1.121 -0.692", "O -1.584 -1.917 0.880", "O -2.087 0.503 1.757", "H 1.371 -2.374 0.378", "H 1.103 2.450 -2.534", "H 1.942 0.226 -2.976", "H 3.287 1.801 -1.699", "H -0.468 1.084 -0.624", "H -1.851 -1.844 -0.099", "H -1.766 0.285 -1.207", "H -1.831 1.003 0.252", "H -0.555 -1.849 0.905", "H -1.917 -1.070 1.317", "H -1.217 0.691 2.162", "H -2.775 0.856 2.345"], "saddle 2": ["O 0.931 -1.619 0.395", "Si 1.960 -0.519 0.977", "F 2.502 -1.153 2.332", "F 1.334 0.867 1.426", "O 0.920 0.394 -1.331", "Si 1.817 1.105 -2.529", "F 3.252 -0.254 0.100", "Cl -3.098 -1.578 -1.220", "O -1.531 1.141 -0.768", "O -1.658 -1.696 1.315", "O -1.706 0.757 2.068", "H 0.660 -1.408 -0.523", "H 2.795 0.101 -3.005", "H 2.543 2.292 -2.013", "H 0.933 1.527 -3.644", "H -0.010 0.732 -1.134", "H -2.188 -1.697 0.423", "H -2.067 0.350 -1.008", "H -1.591 1.173 0.209", "H -0.706 -1.837 1.072", "H -1.708 -0.737 1.685", "H -0.918 1.018 2.573", "H -2.467 1.044 2.599"], "the products' complex": ["O -1.745 -0.015 -0.912", "Si -2.246 0.051 0.597", "F -1.446 -0.878 1.603", "F -2.295 1.510 1.217", "O 0.691 1.160 0.947", "Si 0.763 2.359 2.098", "F -3.737 -0.497 0.630", "Cl 0.585 1.499 -2.097", "O -0.859 -2.487 -2.036", "O 1.744 -1.344 0.795", "O 1.433 -1.413 -1.707", "H -1.408 -1.719 -1.776", "H 0.004 3.551 1.650", "H 2.171 2.750 2.358", "H 0.169 1.788 3.326", "H 1.251 -0.452 -1.927", "H 0.783 1.399 -0.009", "H -1.091 -2.674 -2.960", "H 0.542 -1.905 -1.879", "H 2.675 -1.340 1.067", "H 1.402 -0.435 0.988", "H -0.994 0.524 -1.300", "H 1.607 -1.433 -0.673"]}, "run_times": ["search by a learned potential (OrbMol-v2) plus a model of solvation, 2 runs (13 to 23 atoms): 255 to 1,249 s each on 16 vCPUs (AMD EPYC, Intel Xeon).", "convergence of saddles, with the descents to their ends, by B3LYP-D4 in C-PCM water, in PySCF, 12 runs (23 atoms): 204 to 762 s each on 8 vCPUs (AMD EPYC, Intel Xeon).", "relaxation of the lowest candidates by B3LYP-D4 in C-PCM water, in PySCF, 3 runs (23 atoms): 304 to 393 s each on 8 vCPUs (AMD EPYC).", "vibrations by B3LYP-D4 in C-PCM water, in PySCF, 5 runs (23 atoms): 524 to 712 s each on 16 vCPUs (AMD EPYC).", "search by a learned potential (OrbMol-v2) plus a model of solvation, 4 runs (2 to 10 atoms): 11 to 237 s each on 4 vCPUs (AMD EPYC, Intel Xeon).", "relaxation of the lowest candidates by B3LYP-D4 in C-PCM water, in PySCF, 5 runs (2 to 13 atoms): 12 to 294 s each on 4 vCPUs (AMD EPYC).", "vibrations by B3LYP-D4 in C-PCM water, in PySCF, 5 runs (2 to 13 atoms): 7 to 166 s each on 4 vCPUs (AMD EPYC, Intel Xeon).", "def2-TZVPD single points in PySCF, in four functionals in SMD water, and in ωB97M-V also in C-PCM and a vacuum, 10 runs (2 to 23 atoms): 11 to 791 s each on 4 vCPUs (AMD EPYC, Intel Xeon)."]}